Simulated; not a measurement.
{"formula": "SrAuScSe3", "space_group": "Pnma", "property": "Bader charges", "method": {"name": "r²SCAN, with Bader's analysis of the density", "program": "our DFT code", "known_error": "In our tests on over 100 crystals, our DFT code's and VASP's mean charges of an element differed by 0.01 e in the median, and by about 0.3 e at most, in perchlorates, where our DFT code's match a calculation with all the electrons."}, "notes": ["Sites are numbered by element in the order of the structure's list, and are given only where an element's atoms differ by 0.05 e or more.", "A Bader charge is not an oxidation state: in a salt it's usually smaller, and in an alloy it also counts how the atoms share the space.", "Our own script averages the atoms' charges, and gives any maximum of the density on a bond between two like atoms of a non-metal or metalloid to those atoms.", "The values leave out spin–orbit coupling."], "structure": {"cell": {"a": 13.612, "b": 4.033, "c": 10.545}, "sites": [["Sr", "4c", 0.2278, 0.25, 0.0545], ["Au", "4c", 0.5058, 0.25, 0.5972], ["Sc", "4c", 0.0102, 0.25, 0.3302], ["Se", "4c", 0.0994, 0.25, 0.5609], ["Se", "4c", 0.3606, 0.25, 0.758], ["Se", "4c", 0.3731, 0.25, 0.36]], "relaxed_in": "r²SCAN", "starting_structure": "a calculated one from the Open Quantum Materials Database"}, "values": {"mean_charges_e": {"Sr": 1.52, "Au": -0.18, "Sc": 1.81, "Se": -1.05}, "charges_of_unlike_sites_e": {"Se1": -1.3, "Se2": -1.09, "Se3": -0.77}, "mean_basin_volumes_Å3": {"Sr": 19.0, "Au": 21.9, "Sc": 10.9, "Se": 31.0}}, "ground_state": {"method": "r²SCAN", "program": "our DFT code", "energy_above_hull_meV_per_atom": 65, "magnetic_order": "none"}, "notes_on_the_results": {"notes": ["The remaining notes are on the crystal's structure and ground state.", "At its size, the gap in r²SCAN is typically 20 to 40% too narrow, by our tests, and can be under half the real one."]}, "run_times": {"this_property": ["Our DFT code, r²SCAN single point with Bader charges (24 atoms, 72 k-points): 13 s on 16 vCPUs (AMD EPYC)."]}}